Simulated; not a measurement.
{"step": "AlH3(N(CH3)3)* → AlH3* + N(CH3)3*", "covered_by": "(Cp)*, 3 in the cell, or 1.8 a nm²", "abbreviations": {"Cp": "cyclopentadienyl, C5H5"}, "face": "NiAl(110)", "about": "Part of a network of reactions for the thermal atomic layer deposition of NiAl on itself. The slab was cut from the crystal at rev-vdW-DF2's lattice (a = 2.881 Å), and is 6.2 Å thick, with its lowest 50% of atoms held and Al and Ni outermost. In rev-vdW-DF2 it had the lowest surface energy of 8 endings of 5 low-index faces that aren't polar, each in its smallest cell, at chemical potentials midway between those of the film's equilibria with its two neighbouring solids. In rev-vdW-DF2's tests of this slab with Cl, CO and an adatom, a finer k-mesh than the energies' moved an energy of adsorption by up to 0.02 eV (1.2%), a wider cell (where the site was the same) by 0.01 eV (1.1%), and more held layers by 0.04 eV (2.9%), where the percentages are of those energies' mean size.", "method": "Plane-wave PAW DFT in our DFT code. rev-vdW-DF2 made the structures and vibrations, from starts that learned potentials proposed, and r²SCAN+rVV10, optB88-vdW and RPBE are single points on those structures. optB88-vdW is close kin to rev-vdW-DF2, so their agreement shows little. RPBE has no dispersion, so it binds large fragments too weakly, to the slab and to each other. A star marks what is adsorbed. Energies are electronic, with no zero-point energy unless they say so. PET-MAD ran with D3 dispersion. The slab is Al56Ni56, with its lowest 56 atoms held, in a cell of 1.64 nm² by 25 Å, with a dipole correction. Its k-mesh is 2×2 shifted for structures and 3×3 for energies, which are extrapolated from a Gaussian smearing of 0.2 eV. Each energy had a search for lower electronic states. rev-vdW-DF2's also tested for a magnet, and the other methods have spin only where it found one. In a bond or a structure the slab's atoms are marked (s) and the layer's (l), and z is from the slab's highest atom under the layer alone. Atoms count as bonded within 1.22 times the sum of their covalent radii plus 0.1 Å, and hollows of different stacking aren't told apart. Wavenumbers are with the slab held still, so by the reduced mass the stretch of a bond to one of its atoms is too low, by up to about half where that atom is much the lighter. The layer is held still too, so the stretch of a heavy atom's bond to one of its light atoms can be several times too low. The layer's copies are spectators, and whatever the equation names is added to them. Every structure has that same count, which stay whole on the slab but are arranged anew, and its energy is taken against the layer alone, as its own search arranged it, which needn't be the lowest way. What is added can squeeze the spectators into the rest of a small cell, which can cost more than on a wide face at this coverage. Only a metal atom that is added, bare or in a complex, may bond to spectators, and not if one of its ligands is their like. Any other bond to one counts as another species, and so as another step. Whether such a layer would form, or last at a process's temperature, isn't tested here. Each reactant and product is at its lowest found, in a cell of its own with the whole layer. But AlH3(N(CH3)3)* was sought by landing the free molecule, so a lower form may lie behind a barrier. A path may pass through such a form, and the values still count from the given one.", "the_layer_alone_in_rev-vdW-DF2": {"copies_by_their_bonds": {"C to 1 Al; C to 1 Al and 1 Ni (×2); C to 1 Ni (×2)": 2, "C to 1 Al (×2); C to 1 Ni": 1}}, "search": "The learned potential PET-MAD began 36 scans and 80 guesses with the bonds half made, tried tops in 144 further arrangements of the spectators, and refined the lowest. DFT tried 4 of its lowest paths, and a lower one may exist. Moves between sites, of the spectators too, are taken to be faster than the step.", "known_errors": ["Against 15 barriers of small molecules on Ru, Rh, Ir and NiAl, derived from measurements (three are those of functionals that match molecular beams, one of them RPBE), the mean absolute error was 0.41 eV (46% of the mean size) in rev-vdW-DF2, 0.50 (55%) in r²SCAN+rVV10, 0.35 (39%) in optB88-vdW and 0.16 (18%) in RPBE. On average rev-vdW-DF2 put the 7 from the gas 0.56 eV (77%) too low, the 5 splittings on the surface 0.29 eV (31%) too low and the 3 recombinations 0.28 eV (22%) too high. In rev-vdW-DF2, 29 differences between them of over 0.2 eV (0.87 on average) were 58% off, and 86% had the right sign. So rev-vdW-DF2 missed our pass mark (0.2 eV and 25%, with differences under 50% off and 85% right in sign). RPBE met it. Trends between faces are barely tested. No measured case had a halogen, a precursor or a large ligand, or was on Mo or a silicide.", "In all 26 whole reactions that were checked against tabulated enthalpies (of metal halides, carbonyls and RuO₄), all four methods put the way from the gaseous precursor to the film too far uphill, by a mean 1.6 to 1.9 eV a molecule (47% to 57% of the mean size). Their spread doesn't show this error, and how it's shared among the steps is unknown.", "That check is of clean faces. Among spectators only two values were checked, water's binding among O on Ru and CO's barrier to burning among O on Rh (with 0.44 of a layer, against the measured 0.5), and the mean absolute error was 0.18 eV (20% of the mean size) in rev-vdW-DF2, 0.33 (37%) in r²SCAN+rVV10, 0.18 (21%) in optB88-vdW and 0.27 (30%) in RPBE. These are too few for a pass.", "A lower arrangement may exist. A fragment that is no step's reactant has seldom had such a start.", "It found one for 1 of the 2 that had none.", "In 14 random cases with no spin in the narrower cells, VASP's r²SCAN+rVV10 gave the saddles' heights over their two ends within 0.008 eV of this program's on average (1.0% of their mean size), and 0.04 eV at worst."], "outcome": "On the lowest proposed path DFT couldn't converge this step's saddle, so the barrier is only an estimate, which may be too high or too low. The top is no stationary point: DFT relaxed it with its reacting coordinates held where PET-MAD's path was highest, and with springs on any other bond within the adsorbate that was about to part. ", "entrance": "PET-MAD pressed the molecule through the layer onto the slab and lifted it off in several ways, and DFT relaxed only the highest point of the lowest one or two, with the height of its centre held and springs that keep its bonds from stretching far, which can raise it. A point whose layer then moved by over 0.8 Å is passed over, so the easiest way in may be lower. It lay 3.1 Å from the slab, and at -0.40 eV against the free molecule in rev-vdW-DF2. So no clear barrier over the gas was seen, but the potential may hide one further in. The layer moved by up to 0.7 Å in that relaxation, so a point further in may lie higher.", "in_rev-vdW-DF2": {"apart": {"AlH3(N(CH3)3)*": "Al to 2 Al and 2 Ni; H to 1 Ni (×2)"}, "at_the_top": {"bonds_to_the_slab_Å": {"Al1–Ni(s)": [2.36, 2.38], "Al1–Al(s)": [2.63, 3.11], "H15–Ni(s)": [1.56], "H16–Ni(s)": [1.56]}, "own_bonds_Å": {"C2–N6": 1.46, "N6–C7": 1.46, "N6–C11": 1.46, "Al1–H15": 1.87, "Al1–H16": 1.86, "Al1–H17": 1.59}, "bader_charge_e": "not given, as its basins were doubtful", "work_function_eV": {"the_layer_alone": 3.85, "with_it": 3.94}, "wavenumbers_cm-1": "28 36 44 52 80 97 149 188 267 289 298 302 345 359 366 396 415 427 502 819 822 854 1028 1030 1037 1084 1085 1165 1254 1263 1386 1388 1425 1429 1432 1433 1449 1454 1457 1575 1585 1848 2800 2810 2823 2941 2958 2965 2988 3002 3013", "to_the_nearest_spectators_Å": ["H10–H(l) 2.14", "H4–H(l) 2.31", "Al1–H(l) 3.26"], "structure_Å": "Al1 0.00 0.00 1.78; C2 4.50 -1.40 3.88; H3 4.63 -1.92 2.92; H4 5.15 -0.51 3.88; H5 4.85 -2.07 4.71; N6 3.11 -0.99 4.05; C7 2.24 -2.15 4.09; H8 2.53 -2.88 4.88; H9 1.21 -1.84 4.28; H10 2.27 -2.67 3.11; C11 2.94 -0.16 5.23; H12 3.20 -0.69 6.17; H13 1.89 0.17 5.30; H14 3.57 0.73 5.15; H15 -0.85 -1.63 1.45; H16 1.82 0.28 1.46; H17 -0.20 0.20 3.35; Al(s) -1.02 1.46 -0.15; Al(s) 1.44 -2.01 -0.11; Ni(s) 1.42 0.53 -0.03; Ni(s) -0.95 -1.20 -0.05; H(l) 3.66 -4.24 2.69; H(l) 4.49 1.02 2.28; H(l) -3.09 0.71 2.51"}}, "notes": ["Some of the clean face's values are from a cell of another width.", "The clean face's top is no saddle."], "run_times": ["a search for a fragment's layers with the learned potential PET-MAD (212 atoms): 7,617 s on 16 vCPUs (AMD EPYC).", "anneals by molecular dynamics, and relaxations with a learned potential, and not DFT (142 atoms): 102 s on one shared H100.", "relaxations with a learned potential, and not DFT (142 atoms): 1 s on one shared H100.", "rev-vdW-DF2 relaxation of a slab in our DFT code, 4 runs (142 atoms): 175 to 411 s each on 16 vCPUs (AMD EPYC).", "rev-vdW-DF2 single point on a slab in our DFT code, with a search for lower electronic states, 3 runs (142 to 159 atoms): 155 to 386 s each on 16 vCPUs (AMD EPYC, Intel Xeon).", "a search for a fragment's poses with the learned potential PET-MAD (129 atoms): 1,494 s on 16 vCPUs (Intel Xeon).", "a search for a step's saddles with the learned potential PET-MAD, 2 runs (129 to 159 atoms): 1,323 to 4,921 s each on 16 vCPUs (Intel Xeon).", "a search for a fragment's poses among spectators with the learned potential PET-MAD (159 atoms): 1,911 s on 16 vCPUs (Intel Xeon).", "rev-vdW-DF2 search for a saddle and its ends in our DFT code, with the learned potential PET-MAD choosing the steps (159 atoms): 9,755 s on 16 vCPUs (Intel Xeon).", "r²SCAN+rVV10 single point on a slab in our DFT code, with a search for lower electronic states, 2 runs (142 to 159 atoms): 247 to 252 s each on 16 vCPUs (AMD EPYC).", "optB88-vdW single point on a slab in our DFT code, with a search for lower electronic states, 2 runs (142 to 159 atoms): 80 to 271 s each on 16 vCPUs (AMD EPYC, Intel Xeon).", "RPBE single point on a slab in our DFT code, with a search for lower electronic states, 2 runs (142 to 159 atoms): 70 to 86 s each on 16 vCPUs (AMD EPYC).", "rev-vdW-DF2 force constants of an adsorbate by finite differences in our DFT code, 3 runs (159 atoms): 1,072 to 2,632 s each on 16 vCPUs (AMD EPYC, Intel Xeon)."]}